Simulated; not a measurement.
{"formula": "AgPd(IO3)3", "space_group": "P-1", "property": "the band gap in LAK, TASK, mTASK or HLE17, semilocal stand-ins for a hybrid", "method": {"name": "a meta-GGA made for gaps, starting from the crystal as relaxed in r²SCAN", "program": "VASP 6.6.1", "settings": {"functional": "mTASK"}, "run_in": "mTASK", "in_general": "Each meta-GGA is self-consistent on the ground state's structure and magnetic order, without spin–orbit coupling. Against measured gaps, our mean signed errors for s–p semiconductors and for insulators over 4.5 eV were: TASK +0.1 and −0.5 eV, mTASK +0.4 and +0.5, LAK −0.2 and −2.4, HLE17 −0.3 and −1.7, and r²SCAN −0.6 and −2.5. All were low for oxides with empty d shells, and TASK averaged −0.7 in oxides and fluorides. VASP gives the levels, and our own scripts find the band edges. Any check in GPAW calls Libxc through a wrapper of our own for LAK and HLE17, and makes some of its PAW files afresh."}, "values": {"band_gap_in_mTASK_in_eV": 2.22, "excess_of_the_least_direct_gap_over_the_band_gap_in_mTASK_in_eV": 0.05}, "structure": {"cell": {"a": 7.385, "b": 8.078, "c": 8.519, "alpha": 63.18, "beta": 76.7, "gamma": 82.74}, "sites": [["Ag", "2i", 0.3085, 0.164, 0.1635], ["Pd", "1a", 0, 0, 0], ["Pd", "1b", 0, 0, 0.5], ["I", "2i", 0.2588, 0.6448, 0.7632], ["I", "2i", 0.2815, 0.2054, 0.5992], ["I", "2i", 0.3045, 0.7114, 0.2145], ["O", "2i", 0.0817, 0.2222, 0.7703], ["O", "2i", 0.107, 0.861, 0.7236], ["O", "2i", 0.137, 0.2272, 0.438], ["O", "2i", 0.2198, 0.56, 0.0018], ["O", "2i", 0.2724, 0.9329, 0.014], ["O", "2i", 0.3253, 0.4466, 0.5065], ["O", "2i", 0.3319, 0.828, 0.3469], ["O", "2i", 0.4512, 0.3282, 0.8649], ["O", "2i", 0.4781, 0.764, 0.6874]], "relaxed_in": "r²SCAN", "starting_structure": "a measured one from the Crystallography Open Database"}, "notes_on_the_results": {"notes": ["Band gap in mTASK, by VASP, on the structure that r²SCAN gave: 2.22 eV, indirect, from the zone-boundary point k = (0, 0.5, 0) to the zone-boundary point k = (0.5, 0, 0.5). The least direct gap is 2.27 eV, at the zone-boundary point k = (0.5, 0, 0.5). Here k is in the reciprocal axes of the conventional cell.", "Band gap in r²SCAN itself, by our DFT code in the ground state: 1.87 eV, indirect, from the zone-boundary point k = (0, 0.5, 0) to the zone-boundary point k = (0.5, 0, 0.5)."]}, "run_times": {"this_calculation": ["VASP, mTASK ground state and band-edge search (28 atoms, 3×3×3 k-mesh): 39 min on 16 vCPUs (AMD EPYC)."]}}